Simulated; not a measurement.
{"formula": "Hf15In4Al", "space_group": "P4/mmm", "property": "electric field gradients and quadrupole couplings", "method": {"name": "r²SCAN", "program": "dft", "known_error": "In our tests on 74 crystals, 83 quadrupole couplings of various elements lay typically 10% from the measured ones, and within 25% four times in five, though small ones can be far off."}, "notes": ["The gradients are for atoms at rest. Vzz is the tensor's principal value of largest size. A coupling is the size of eQVzz/h, for the isotope's tabulated quadrupole moment Q (Stone, IAEA, INDC(NDS)-0833, 2021). A site's number counts its element's sites in the structure's order.", "Spin–orbit coupling is left out, which can move the gradients at and beside Hf and In. In our tests it moved some heavy elements' by next to nothing, and Bi's in Bi₂Se₃ by over half."], "values": {"sites": {"Hf1": {"Vzz_1e21_V_per_m2": -5.22, "asymmetry": 0.0, "isotope": "177Hf", "quadrupole_coupling_size_MHz": 425, "highest_NQR_line_MHz": 91.1}, "Hf2": {"Vzz_1e21_V_per_m2": -14.8, "asymmetry": 0.0, "isotope": "177Hf", "quadrupole_coupling_size_MHz": 1208, "highest_NQR_line_MHz": 259}, "Hf3": {"Vzz_1e21_V_per_m2": -15.6, "asymmetry": 0.0, "isotope": "177Hf", "quadrupole_coupling_size_MHz": 1268, "highest_NQR_line_MHz": 272}, "Hf4": {"Vzz_1e21_V_per_m2": -14.4, "asymmetry": 0.0, "isotope": "177Hf", "quadrupole_coupling_size_MHz": 1170, "highest_NQR_line_MHz": 251}, "Hf5": {"Vzz_1e21_V_per_m2": -10.2, "asymmetry": 0.02, "isotope": "177Hf", "quadrupole_coupling_size_MHz": 827, "highest_NQR_line_MHz": 177}, "Hf6": {"Vzz_1e21_V_per_m2": -15.6, "asymmetry": 0.02, "isotope": "177Hf", "quadrupole_coupling_size_MHz": 1274, "highest_NQR_line_MHz": 273}, "In1": {"Vzz_1e21_V_per_m2": 0.58, "asymmetry": 0.0, "isotope": "115In", "quadrupole_coupling_size_MHz": 10.8, "highest_NQR_line_MHz": 1.79}, "In2": {"Vzz_1e21_V_per_m2": 0.25, "asymmetry": 0.0, "isotope": "115In", "quadrupole_coupling_size_MHz": 4.67, "highest_NQR_line_MHz": 0.779}, "Al": {"Vzz_1e21_V_per_m2": -0.34, "asymmetry": 0.0, "Vzz_axis": "along c", "isotope": "27Al", "quadrupole_coupling_size_MHz": 1.21, "highest_NQR_line_MHz": 0.364}}}, "structure": {"cell": {"a": 4.397, "c": 21.942}, "sites": [["Hf", "1a", 0, 0, 0], ["Hf", "2e", 0, 0.5, 0.5], ["Hf", "2g", 0, 0, 0.1977], ["Hf", "2g", 0, 0, 0.3993], ["Hf", "4i", 0, 0.5, 0.0962], ["Hf", "4i", 0, 0.5, 0.2983], ["In", "2h", 0.5, 0.5, 0.1976], ["In", "2h", 0.5, 0.5, 0.3992], ["Al", "1c", 0.5, 0.5, 0]], "relaxed_in": "r²SCAN", "starting_structure": "a calculated one from the Alexandria database"}, "ground_state": {"method": "r²SCAN", "program": "dft", "energy_above_hull_meV_per_atom": 5, "magnetic_order": "none"}, "notes_on_the_results": {"notes": ["By Löwdin's projections, Al's p orbital along the axis of Vzz holds 0.86 electrons, and the two across it 0.84 each on average. These counts move charge from anions to cations, so they compare only between sites with like neighbours, and to about 0.03 electron. In our tests an imbalance of under 0.2 electron followed the gradient poorly.", "At Hf1, Hf2, Hf3, Hf4, Hf5, Hf6, In1 and In2, a coarser mesh of k-points may change the gradient by up to a quarter, or by 0.04 × 10²¹ V/m² where it is small."]}, "run_times": {"this_property": ["r²SCAN single point with electric field gradients, 2 runs (20 atoms): 32 s (256 k-points) and 48 s (400 k-points) on 16 vCPUs (Intel Xeon).", "r²SCAN single point (20 atoms, 484 k-points): 1.8 min on 16 vCPUs (Intel Xeon).", "Together these used 50 vCPU-minutes."]}}